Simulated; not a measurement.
{"material": "amorphous Y₀.₈Zr₀.₂O₁.₁₆N₀.₂₉ on 4H-SiC", "family": "amorphous insulators on GaN and silicon carbide", "design": {"channel": "4H-SiC", "host": "Y", "guest": "Zr", "share": 0.2, "nitrogen": 0.2}, "what": "one periodic stack of amorphous Y₀.₈Zr₀.₂O₁.₁₆N₀.₂₉ and 4H-SiC(0001), with two interfaces", "formula": "Y32Zr8C120H24N14O55Si120", "method": "Quenched from the melt with the learned potential PET-MAD, and partly relaxed in r²SCAN with the channel's inner planes held. The barriers use this stack's line-up, HSE06 edges for the channel, and dielectric-dependent PBE0 edges for the vibrating glass. The channel is two mirrored halves, whose backs are capped with hydrogen and face each other across a gap.", "check_against_measurements": {"summary": "Barriers for holes were compared with 18 photoemission values from three groups, mostly of simple oxides on GaN. A change of insulator within one group's values was 0.63 eV off, against 1.03 eV for predicting no change, but among the metal oxides alone it was hardly better than predicting no change. Barriers for electrons failed the same check (1.6 eV off, no better than no change), and oxynitrides, the interface's own dipole and the other properties are unchecked.", "properties": {"barrier for holes": {"bar": "missed, with an error in a change of 0.63 eV, where 0.5 was allowed and predicting no change gives 1.03", "least_change_taken_as_resolved": "0.65 eV"}}, "failed": {"barrier for electrons": "an error in a change of 1.63 eV, against a bar of 0.50 and 1.60 for predicting no change"}}, "known_limit": "Against 12 measured cases on GaN and SiC, ten of this method's conduction edges were within about 0.8 eV, as often high as low. MgO's was about 3 eV too low, and that of an oxide of Al and Ti 1.5 eV too high. So a change in the barrier for electrons between insulators was no better than predicting none.", "caveats": ["By our own rule, a cell is partly crystallised if its cations' strongest Bragg peak is over half a perfect crystal's. Glassy ones have 0.15 to 0.4 of it, and some lie between.", "The hybrid's gaps of these glasses can miss those of real films by about 2 eV either way. Silica's is 9.9 eV against a measured 8.9 (Afanas'ev and Stesmans, 2000), and MgO's barriers on GaN are 2.3 eV for holes and 0.1 for electrons, against a measured 1.2 and 2.8 (Supardan and colleagues, 2019)."], "quench_ps": 13.8, "partly_crystallised": false, "strongest_bragg_peak_of_the_cations": 0.347, "barriers_ev": {"electrons": -0.57, "holes": 1.425}, "r2scan_gap_at_one_k_point_ev": 1.598, "largest_force_left_ev_angstrom": 0.333, "structure_from_learned_potential": {"lattice_angstrom": [[9.228, 5.328, 0.0], [-9.228, 5.328, 0.0], [0.0, 0.0, 47.305]], "sites_fractional": [["Si", 0.9962, 0.492, 0.5797], ["Si", 0.1678, 0.8381, 0.5777], ["Si", 0.0006, 0.9984, 0.5807], ["Si", 0.166, 0.3309, 0.5779], ["Si", 0.3443, 0.6679, 0.581], ["Si", 0.3321, 0.17, 0.5797], ["Si", 0.5055, 0.5016, 0.5775], ["Si", 0.6711, 0.8326, 0.5802], ["Si", 0.4967, 0.0006, 0.5807], ["Si", 0.6618, 0.3334, 0.5803], ["Si", 0.8401, 0.6685, 0.5802], ["Si", 0.8276, 0.1624, 0.5794], ["C", 0.1696, 0.6659, 0.5681], ["C", 0.3343, 0.0032, 0.566], ["C", 0.1655, 0.1652, 0.5656], ["C", 0.3352, 0.4998, 0.566], ["C", 0.5041, 0.836, 0.5671], ["C", 0.4996, 0.333, 0.5654], ["C", 0.6727, 0.6688, 0.5659], ["C", 0.8337, 0.9997, 0.5665], ["C", 0.6638, 0.1669, 0.5669], ["C", 0.8323, 0.4981, 0.5668], ["C", 0.0009, 0.8337, 0.5654], ["C", 0.9971, 0.3283, 0.5658], ["Si", 0.1674, 0.6664, 0.5269], ["Si", 0.3337, 0.0009, 0.5261], ["Si", 0.1663, 0.1661, 0.5261], ["Si", 0.3336, 0.5003, 0.526], ["Si", 0.5007, 0.8339, 0.5267], ["Si", 0.5, 0.333, 0.5259], ["Si", 0.6683, 0.6676, 0.5261], ["Si", 0.8333, 1.0, 0.5265], ["Si", 0.666, 0.1666, 0.5265], ["Si", 0.8328, 0.4996, 0.5265], ["Si", 0.9998, 0.8334, 0.526], ["Si", 0.9989, 0.332, 0.526], ["C", 0.1667, 0.5, 0.5129], ["C", 0.3333, 0.8333, 0.5129], ["C", 0.1667, 1.0, 0.5129], ["C", 0.3333, 0.3333, 0.5129], ["C", 0.5, 0.6667, 0.5129], ["C", 0.5, 0.1667, 0.5129], ["C", 0.6667, 0.5, 0.5129], ["C", 0.8333, 0.8333, 0.5129], ["C", 0.6667, 1.0, 0.5129], ["C", 0.8333, 0.3333, 0.5129], ["C", 0.0, 0.6667, 0.5129], ["C", 0.0, 0.1667, 0.5129], ["Si", 0.1667, 0.5, 0.4729], ["Si", 0.3333, 0.8333, 0.4729], ["Si", 0.1667, 1.0, 0.4729], ["Si", 0.3333, 0.3333, 0.4729], ["Si", 0.5, 0.6667, 0.4729], ["Si", 0.5, 0.1667, 0.4729], ["Si", 0.6667, 0.5, 0.4729], ["Si", 0.8333, 0.8333, 0.4729], ["Si", 0.6667, 1.0, 0.4729], ["Si", 0.8333, 0.3333, 0.4729], ["Si", 0.0, 0.6667, 0.4729], ["Si", 0.0, 0.1667, 0.4729], ["C", 0.1667, 0.6667, 0.4595], ["C", 0.3333, 0.0, 0.4595], ["C", 0.1667, 0.1667, 0.4595], ["C", 0.3333, 0.5, 0.4595], ["C", 0.5, 0.8333, 0.4595], ["C", 0.5, 0.3333, 0.4595], ["C", 0.6667, 0.6667, 0.4595], ["C", 0.8333, 0.0, 0.4595], ["C", 0.6667, 0.1667, 0.4595], ["C", 0.8333, 0.5, 0.4595], ["C", 0.0, 0.8333, 0.4595], ["C", 0.0, 0.3333, 0.4595], ["Si", 0.1667, 0.6667, 0.4196], ["Si", 0.3333, 0.0, 0.4196], ["Si", 0.1667, 0.1667, 0.4196], ["Si", 0.3333, 0.5, 0.4196], ["Si", 0.5, 0.8333, 0.4196], ["Si", 0.5, 0.3333, 0.4196], ["Si", 0.6667, 0.6667, 0.4196], ["Si", 0.8333, 0.0, 0.4196], ["Si", 0.6667, 0.1667, 0.4196], ["Si", 0.8333, 0.5, 0.4196], ["Si", 0.0, 0.8333, 0.4196], ["Si", 0.0, 0.3333, 0.4196], ["C", 1.0, 0.5, 0.4064], ["C", 0.1667, 0.8333, 0.4064], ["C", 0.0, 0.0, 0.4064], ["C", 0.1667, 0.3333, 0.4064], ["C", 0.3333, 0.6667, 0.4064], ["C", 0.3333, 0.1667, 0.4064], ["C", 0.5, 0.5, 0.4064], ["C", 0.6667, 0.8333, 0.4064], ["C", 0.5, 1.0, 0.4064], ["C", 0.6667, 0.3333, 0.4064], ["C", 0.8333, 0.6667, 0.4064], ["C", 0.8333, 0.1667, 0.4064], ["Si", 1.0, 0.5, 0.3664], ["Si", 0.1667, 0.8333, 0.3664], ["Si", 0.0, 0.0, 0.3664], ["Si", 0.1667, 0.3333, 0.3664], ["Si", 0.3333, 0.6667, 0.3664], ["Si", 0.3333, 0.1667, 0.3664], ["Si", 0.5, 0.5, 0.3664], ["Si", 0.6667, 0.8333, 0.3664], ["Si", 0.5, 1.0, 0.3664], ["Si", 0.6667, 0.3333, 0.3664], ["Si", 0.8333, 0.6667, 0.3664], ["Si", 0.8333, 0.1667, 0.3664], ["C", 0.1667, 0.6667, 0.3531], ["C", 0.3333, 0.0, 0.3531], ["C", 0.1667, 0.1667, 0.3531], ["C", 0.3333, 0.5, 0.3531], ["C", 0.5, 0.8333, 0.3531], ["C", 0.5, 0.3333, 0.3531], ["C", 0.6667, 0.6667, 0.3531], ["C", 0.8333, 0.0, 0.3531], ["C", 0.6667, 0.1667, 0.3531], ["C", 0.8333, 0.5, 0.3531], ["C", 0.0, 0.8333, 0.3531], ["C", 0.0, 0.3333, 0.3531], ["H", 0.1667, 0.6667, 0.3305], ["H", 0.3333, 0.0, 0.3305], ["H", 0.1667, 0.1667, 0.3305], ["H", 0.3333, 0.5, 0.3305], ["H", 0.5, 0.8333, 0.3305], ["H", 0.5, 0.3333, 0.3305], ["H", 0.6667, 0.6667, 0.3305], ["H", 0.8333, 0.0, 0.3305], ["H", 0.6667, 0.1667, 0.3305], ["H", 0.8333, 0.5, 0.3305], ["H", 0.0, 0.8333, 0.3305], ["H", 0.0, 0.3333, 0.3305], ["Si", 0.9959, 0.5009, 0.0003], ["Si", 0.1694, 0.8406, 0.9997], ["Si", 0.0026, 0.0024, 0.9996], ["Si", 0.1641, 0.34, 0.9993], ["Si", 0.3301, 0.6668, 0.0008], ["Si", 0.3332, 0.1745, 0.0012], ["Si", 0.5008, 0.5065, 0.9996], ["Si", 0.6755, 0.8386, 0.9995], ["Si", 0.4994, 0.0053, 0.9985], ["Si", 0.6608, 0.3351, 0.0008], ["Si", 0.8333, 0.6667, 0.9991], ["Si", 0.8322, 0.1703, 0.9999], ["C", 0.1644, 0.6696, 0.0128], ["C", 0.3345, 0.0057, 0.0133], ["C", 0.165, 0.1718, 0.0128], ["C", 0.3317, 0.5025, 0.0135], ["C", 0.5015, 0.8359, 0.0115], ["C", 0.498, 0.3388, 0.0141], ["C", 0.669, 0.6703, 0.013], ["C", 0.8372, 0.006, 0.0131], ["C", 0.6656, 0.1683, 0.013], ["C", 0.8312, 0.5007, 0.0134], ["C", 0.0004, 0.8355, 0.0129], ["C", 0.9977, 0.3359, 0.0133], ["Si", 0.166, 0.6671, 0.0531], ["Si", 0.3337, 0.001, 0.0531], ["Si", 0.1661, 0.1676, 0.053], ["Si", 0.3331, 0.5002, 0.0532], ["Si", 0.5005, 0.8338, 0.0525], ["Si", 0.4997, 0.3344, 0.0535], ["Si", 0.6672, 0.6672, 0.0529], ["Si", 0.8342, 0.0011, 0.0531], ["Si", 0.6664, 0.1666, 0.053], ["Si", 0.833, 0.5002, 0.0532], ["Si", 1.0, 0.8337, 0.0529], ["Si", 0.9995, 0.3336, 0.0532], ["C", 0.1667, 0.5, 0.0664], ["C", 0.3333, 0.8333, 0.0664], ["C", 0.1667, 1.0, 0.0664], ["C", 0.3333, 0.3333, 0.0664], ["C", 0.5, 0.6667, 0.0664], ["C", 0.5, 0.1667, 0.0664], ["C", 0.6667, 0.5, 0.0664], ["C", 0.8333, 0.8333, 0.0664], ["C", 0.6667, 1.0, 0.0664], ["C", 0.8333, 0.3333, 0.0664], ["C", 0.0, 0.6667, 0.0664], ["C", 0.0, 0.1667, 0.0664], ["Si", 0.1667, 0.5, 0.1065], ["Si", 0.3333, 0.8333, 0.1065], ["Si", 0.1667, 1.0, 0.1065], ["Si", 0.3333, 0.3333, 0.1065], ["Si", 0.5, 0.6667, 0.1065], ["Si", 0.5, 0.1667, 0.1065], ["Si", 0.6667, 0.5, 0.1065], ["Si", 0.8333, 0.8333, 0.1065], ["Si", 0.6667, 1.0, 0.1065], ["Si", 0.8333, 0.3333, 0.1065], ["Si", 0.0, 0.6667, 0.1065], ["Si", 0.0, 0.1667, 0.1065], ["C", 0.1667, 0.6667, 0.1198], ["C", 0.3333, 0.0, 0.1198], ["C", 0.1667, 0.1667, 0.1198], ["C", 0.3333, 0.5, 0.1198], ["C", 0.5, 0.8333, 0.1198], ["C", 0.5, 0.3333, 0.1198], ["C", 0.6667, 0.6667, 0.1198], ["C", 0.8333, 0.0, 0.1198], ["C", 0.6667, 0.1667, 0.1198], ["C", 0.8333, 0.5, 0.1198], ["C", 0.0, 0.8333, 0.1198], ["C", 0.0, 0.3333, 0.1198], ["Si", 0.1667, 0.6667, 0.1597], ["Si", 0.3333, 0.0, 0.1597], ["Si", 0.1667, 0.1667, 0.1597], ["Si", 0.3333, 0.5, 0.1597], ["Si", 0.5, 0.8333, 0.1597], ["Si", 0.5, 0.3333, 0.1597], ["Si", 0.6667, 0.6667, 0.1597], ["Si", 0.8333, 0.0, 0.1597], ["Si", 0.6667, 0.1667, 0.1597], ["Si", 0.8333, 0.5, 0.1597], ["Si", 0.0, 0.8333, 0.1597], ["Si", 0.0, 0.3333, 0.1597], ["C", 1.0, 0.5, 0.1729], ["C", 0.1667, 0.8333, 0.1729], ["C", 0.0, 0.0, 0.1729], ["C", 0.1667, 0.3333, 0.1729], ["C", 0.3333, 0.6667, 0.1729], ["C", 0.3333, 0.1667, 0.1729], ["C", 0.5, 0.5, 0.1729], ["C", 0.6667, 0.8333, 0.1729], ["C", 0.5, 1.0, 0.1729], ["C", 0.6667, 0.3333, 0.1729], ["C", 0.8333, 0.6667, 0.1729], ["C", 0.8333, 0.1667, 0.1729], ["Si", 1.0, 0.5, 0.2129], ["Si", 0.1667, 0.8333, 0.2129], ["Si", 0.0, 0.0, 0.2129], ["Si", 0.1667, 0.3333, 0.2129], ["Si", 0.3333, 0.6667, 0.2129], ["Si", 0.3333, 0.1667, 0.2129], ["Si", 0.5, 0.5, 0.2129], ["Si", 0.6667, 0.8333, 0.2129], ["Si", 0.5, 1.0, 0.2129], ["Si", 0.6667, 0.3333, 0.2129], ["Si", 0.8333, 0.6667, 0.2129], ["Si", 0.8333, 0.1667, 0.2129], ["C", 0.1667, 0.6667, 0.2262], ["C", 0.3333, 0.0, 0.2262], ["C", 0.1667, 0.1667, 0.2262], ["C", 0.3333, 0.5, 0.2262], ["C", 0.5, 0.8333, 0.2262], ["C", 0.5, 0.3333, 0.2262], ["C", 0.6667, 0.6667, 0.2262], ["C", 0.8333, 0.0, 0.2262], ["C", 0.6667, 0.1667, 0.2262], ["C", 0.8333, 0.5, 0.2262], ["C", 0.0, 0.8333, 0.2262], ["C", 0.0, 0.3333, 0.2262], ["H", 0.1667, 0.6667, 0.2489], ["H", 0.3333, 0.0, 0.2489], ["H", 0.1667, 0.1667, 0.2489], ["H", 0.3333, 0.5, 0.2489], ["H", 0.5, 0.8333, 0.2489], ["H", 0.5, 0.3333, 0.2489], ["H", 0.6667, 0.6667, 0.2489], ["H", 0.8333, 0.0, 0.2489], ["H", 0.6667, 0.1667, 0.2489], ["H", 0.8333, 0.5, 0.2489], ["H", 0.0, 0.8333, 0.2489], ["H", 0.0, 0.3333, 0.2489], ["Zr", 0.11, 0.5368, 0.7025], ["Y", 0.8409, 0.9875, 0.7676], ["O", 0.3218, 0.1724, 0.8487], ["O", 0.6471, 0.3294, 0.967], ["O", 0.6575, 0.6241, 0.7299], ["O", 0.6739, 0.8268, 0.6152], ["Y", 0.1286, 0.1354, 0.7047], ["O", 0.683, 0.95, 0.9076], ["O", 0.5584, 0.2077, 0.9129], ["N", 0.0441, 0.6165, 0.9091], ["Y", 0.4645, 0.8344, 0.7477], ["O", 0.1683, 0.8405, 0.6128], ["N", 0.9959, 0.479, 0.6158], ["Y", 0.1848, 0.3573, 0.7579], ["O", 0.1924, 0.4309, 0.9075], ["Zr", 0.8519, 0.014, 0.9403], ["O", 0.8541, 0.6745, 0.6149], ["O", 0.5969, 0.3957, 0.7876], ["O", 0.5273, 0.0889, 0.8053], ["Y", 0.4514, 0.5529, 0.7049], ["Y", 0.68, 0.6406, 0.6435], ["O", 0.2358, 0.4557, 0.6804], ["Y", 0.6306, 0.1065, 0.8805], ["Y", 0.1746, 0.5651, 0.8126], ["Y", 0.8153, 0.5537, 0.714], ["N", 0.4916, 0.0083, 0.9621], ["O", 0.1384, 0.7022, 0.6676], ["Y", 0.3393, 0.4669, 0.6393], ["O", 0.9004, 0.4306, 0.685], ["O", 0.1802, 0.8553, 0.965], ["O", 0.3501, 0.7342, 0.7071], ["O", 0.9359, 0.9278, 0.9069], ["N", 0.9151, 0.0809, 0.6822], ["Y", 0.9917, 0.1561, 0.6383], ["N", 0.2948, 0.4453, 0.8016], ["O", 0.3077, 0.2002, 0.9093], ["O", 0.3496, 0.7245, 0.9086], ["O", 0.3179, 0.6612, 0.9655], ["Y", 0.4765, 0.2232, 0.7541], ["O", 0.3814, 0.5854, 0.7485], ["O", 0.5786, 0.7508, 0.8559], ["N", 0.9885, 0.9537, 0.7367], ["O", 0.3294, 0.1859, 0.9661], ["Y", 0.7939, 0.3361, 0.9379], ["Y", 0.0398, 0.8678, 0.6472], ["O", 0.9524, 0.4069, 0.827], ["Y", 0.4888, 0.3166, 0.8791], ["O", 0.727, 0.0514, 0.8449], ["Y", 0.1693, 0.2108, 0.8175], ["Y", 0.7145, 0.3072, 0.8144], ["O", 0.6149, 0.8064, 0.7872], ["O", 0.3509, 0.9764, 0.7419], ["O", 0.6326, 0.137, 0.6679], ["Zr", 0.4021, 0.6192, 0.8791], ["Y", 0.4466, 0.1942, 0.6507], ["O", 0.4955, 0.511, 0.9657], ["Y", 0.5266, 0.5659, 0.7791], ["Y", 0.1471, 0.0464, 0.8814], ["N", 0.2316, 0.0442, 0.6754], ["Y", 0.122, 0.8787, 0.76], ["N", 0.0607, 0.6736, 0.7273], ["Y", 0.018, 0.3559, 0.8701], ["Y", 0.2513, 0.8702, 0.7005], ["O", 0.8138, 0.1562, 0.6153], ["Y", 0.0036, 0.7865, 0.9354], ["Zr", 0.2059, 0.764, 0.8797], ["O", 0.3346, 0.1817, 0.6138], ["O", 0.0309, 0.146, 0.8588], ["Zr", 0.1679, 0.6635, 0.6282], ["O", 0.0054, 0.0005, 0.9643], ["O", 0.8507, 0.7173, 0.6775], ["O", 0.4891, 0.002, 0.6153], ["O", 0.3281, 0.2975, 0.7344], ["N", 0.2253, 0.5945, 0.8577], ["N", 0.2153, 0.0507, 0.7937], ["Y", 0.5325, 0.8833, 0.8231], ["O", 0.8517, 0.2478, 0.9011], ["O", 0.0113, 0.1871, 0.7848], ["Zr", 0.1573, 0.5538, 0.9348], ["O", 0.4758, 0.4971, 0.8962], ["O", 0.5878, 0.7412, 0.6731], ["O", 0.2982, 0.803, 0.8028], ["O", 0.6546, 0.2992, 0.8566], ["Zr", 0.3142, 0.9982, 0.8226], ["Y", 0.586, 0.9197, 0.6444], ["N", 0.6924, 0.9815, 0.7338], ["O", 0.8364, 0.1753, 0.964], ["O", 0.4183, 0.9287, 0.8611], ["O", 0.5167, 0.5078, 0.6117], ["O", 0.9916, 0.491, 0.9649], ["N", 0.3544, 0.6678, 0.6182], ["O", 0.6495, 0.3316, 0.6155], ["O", 0.1361, 0.868, 0.8532], ["O", 0.6752, 0.3126, 0.7293], ["O", 0.1649, 0.3288, 0.6128], ["Y", 0.7852, 0.8628, 0.7037], ["O", 0.5, 0.4283, 0.6672], ["Y", 0.8093, 0.3335, 0.6423], ["Y", 0.3335, 0.3715, 0.9374], ["Y", 0.7842, 0.1944, 0.7088], ["N", 0.7035, 0.8597, 0.9634], ["O", 0.1618, 0.356, 0.9647], ["O", 0.031, 0.3522, 0.7266], ["Zr", 0.3768, 0.0733, 0.9382], ["Y", 0.509, 0.833, 0.9431], ["Y", 0.7951, 0.9304, 0.8704], ["N", 0.9996, 0.9922, 0.6162], ["O", 0.227, 0.9236, 0.91], ["O", 0.8433, 0.662, 0.965]]}, "structure_after_r2scan": {"lattice_angstrom": [[9.228, 5.328, 0.0], [-9.228, 5.328, 0.0], [0.0, 0.0, 47.305]], "sites_fractional": [["Si", 0.991, 0.4891, 0.5796], ["Si", 0.165, 0.8382, 0.5785], ["Si", 0.001, 0.0014, 0.5798], ["Si", 0.1666, 0.332, 0.5785], ["Si", 0.3401, 0.6684, 0.581], ["Si", 0.3314, 0.1686, 0.5799], ["Si", 0.5007, 0.5001, 0.5778], ["Si", 0.67, 0.8328, 0.5796], ["Si", 0.4971, 0.0005, 0.581], ["Si", 0.6624, 0.3355, 0.5804], ["Si", 0.8365, 0.6689, 0.5797], ["Si", 0.8305, 0.1623, 0.5791], ["C", 0.1657, 0.6654, 0.5684], ["C", 0.3331, 0.0016, 0.5665], ["C", 0.1669, 0.1673, 0.5656], ["C", 0.3333, 0.5009, 0.566], ["C", 0.5019, 0.8356, 0.567], ["C", 0.4986, 0.3328, 0.5658], ["C", 0.6687, 0.6668, 0.5659], ["C", 0.833, 0.9992, 0.5658], ["C", 0.6647, 0.1679, 0.5676], ["C", 0.8305, 0.4989, 0.5665], ["C", 0.9995, 0.8342, 0.5655], ["C", 0.9979, 0.3288, 0.5658], ["Si", 0.1666, 0.6662, 0.527], ["Si", 0.3334, 0.0005, 0.5264], ["Si", 0.1666, 0.1666, 0.5261], ["Si", 0.3333, 0.5004, 0.5261], ["Si", 0.5002, 0.8337, 0.5267], ["Si", 0.4998, 0.333, 0.5261], ["Si", 0.6675, 0.6669, 0.5261], ["Si", 0.8333, 0.9998, 0.5262], ["Si", 0.666, 0.1668, 0.5267], ["Si", 0.8324, 0.4996, 0.5264], ["Si", 0.9997, 0.8336, 0.526], ["Si", 0.9994, 0.332, 0.526], ["C", 0.1667, 0.5, 0.5129], ["C", 0.3333, 0.8333, 0.5129], ["C", 0.1667, 1.0, 0.5129], ["C", 0.3333, 0.3333, 0.5129], ["C", 0.5, 0.6667, 0.5129], ["C", 0.5, 0.1667, 0.5129], ["C", 0.6667, 0.5, 0.5129], ["C", 0.8333, 0.8333, 0.5129], ["C", 0.6667, 1.0, 0.5129], ["C", 0.8333, 0.3333, 0.5129], ["C", 0.0, 0.6667, 0.5129], ["C", 0.0, 0.1667, 0.5129], ["Si", 0.1667, 0.5, 0.4729], ["Si", 0.3333, 0.8333, 0.4729], ["Si", 0.1667, 1.0, 0.4729], ["Si", 0.3333, 0.3333, 0.4729], ["Si", 0.5, 0.6667, 0.4729], ["Si", 0.5, 0.1667, 0.4729], ["Si", 0.6667, 0.5, 0.4729], ["Si", 0.8333, 0.8333, 0.4729], ["Si", 0.6667, 1.0, 0.4729], ["Si", 0.8333, 0.3333, 0.4729], ["Si", 0.0, 0.6667, 0.4729], ["Si", 0.0, 0.1667, 0.4729], ["C", 0.1667, 0.6667, 0.4595], ["C", 0.3333, 0.0, 0.4595], ["C", 0.1667, 0.1667, 0.4595], ["C", 0.3333, 0.5, 0.4595], ["C", 0.5, 0.8333, 0.4595], ["C", 0.5, 0.3333, 0.4595], ["C", 0.6667, 0.6667, 0.4595], ["C", 0.8333, 0.0, 0.4595], ["C", 0.6667, 0.1667, 0.4595], ["C", 0.8333, 0.5, 0.4595], ["C", 0.0, 0.8333, 0.4595], ["C", 0.0, 0.3333, 0.4595], ["Si", 0.1667, 0.6667, 0.4196], ["Si", 0.3333, 0.0, 0.4196], ["Si", 0.1667, 0.1667, 0.4196], ["Si", 0.3333, 0.5, 0.4196], ["Si", 0.5, 0.8333, 0.4196], ["Si", 0.5, 0.3333, 0.4196], ["Si", 0.6667, 0.6667, 0.4196], ["Si", 0.8333, 0.0, 0.4196], ["Si", 0.6667, 0.1667, 0.4196], ["Si", 0.8333, 0.5, 0.4196], ["Si", 0.0, 0.8333, 0.4196], ["Si", 0.0, 0.3333, 0.4196], ["C", 1.0, 0.5, 0.4064], ["C", 0.1667, 0.8333, 0.4064], ["C", 0.0, 0.0, 0.4064], ["C", 0.1667, 0.3333, 0.4064], ["C", 0.3333, 0.6667, 0.4064], ["C", 0.3333, 0.1667, 0.4064], ["C", 0.5, 0.5, 0.4064], ["C", 0.6667, 0.8333, 0.4064], ["C", 0.5, 1.0, 0.4064], ["C", 0.6667, 0.3333, 0.4064], ["C", 0.8333, 0.6667, 0.4064], ["C", 0.8333, 0.1667, 0.4064], ["Si", 1.0, 0.5, 0.3664], ["Si", 0.1667, 0.8333, 0.3664], ["Si", 0.0, 0.0, 0.3664], ["Si", 0.1667, 0.3333, 0.3664], ["Si", 0.3333, 0.6667, 0.3664], ["Si", 0.3333, 0.1667, 0.3664], ["Si", 0.5, 0.5, 0.3664], ["Si", 0.6667, 0.8333, 0.3664], ["Si", 0.5, 1.0, 0.3664], ["Si", 0.6667, 0.3333, 0.3664], ["Si", 0.8333, 0.6667, 0.3664], ["Si", 0.8333, 0.1667, 0.3664], ["C", 0.1667, 0.6667, 0.3531], ["C", 0.3333, 0.0, 0.3531], ["C", 0.1667, 0.1667, 0.3531], ["C", 0.3333, 0.5, 0.3531], ["C", 0.5, 0.8333, 0.3531], ["C", 0.5, 0.3333, 0.3531], ["C", 0.6667, 0.6667, 0.3531], ["C", 0.8333, 0.0, 0.3531], ["C", 0.6667, 0.1667, 0.3531], ["C", 0.8333, 0.5, 0.3531], ["C", 0.0, 0.8333, 0.3531], ["C", 0.0, 0.3333, 0.3531], ["H", 0.1667, 0.6667, 0.3305], ["H", 0.3333, 0.0, 0.3305], ["H", 0.1667, 0.1667, 0.3305], ["H", 0.3333, 0.5, 0.3305], ["H", 0.5, 0.8333, 0.3305], ["H", 0.5, 0.3333, 0.3305], ["H", 0.6667, 0.6667, 0.3305], ["H", 0.8333, 0.0, 0.3305], ["H", 0.6667, 0.1667, 0.3305], ["H", 0.8333, 0.5, 0.3305], ["H", 0.0, 0.8333, 0.3305], ["H", 0.0, 0.3333, 0.3305], ["Si", 0.9956, 0.4975, 0.9999], ["Si", 0.1673, 0.8372, 0.9998], ["Si", 0.0032, 0.0024, 0.9996], ["Si", 0.1662, 0.336, 0.9996], ["Si", 0.3265, 0.6621, 0.0012], ["Si", 0.3352, 0.1687, 0.0013], ["Si", 0.4997, 0.5041, 0.999], ["Si", 0.677, 0.8361, 1.0], ["Si", 0.5005, 0.9984, 0.9981], ["Si", 0.6639, 0.3335, 0.9998], ["Si", 0.833, 0.6649, 0.9994], ["Si", 0.8336, 0.1658, 0.9998], ["C", 0.1626, 0.6671, 0.0129], ["C", 0.3352, 0.001, 0.0131], ["C", 0.1679, 0.1695, 0.0128], ["C", 0.3318, 0.4999, 0.0136], ["C", 0.5006, 0.8306, 0.0116], ["C", 0.4998, 0.3366, 0.0132], ["C", 0.668, 0.6665, 0.013], ["C", 0.8378, 0.0036, 0.0137], ["C", 0.6662, 0.1655, 0.0124], ["C", 0.8319, 0.4987, 0.0133], ["C", 0.0001, 0.8346, 0.0128], ["C", 0.9992, 0.3332, 0.0129], ["Si", 0.1653, 0.6666, 0.0531], ["Si", 0.3339, 0.0001, 0.0531], ["Si", 0.1666, 0.1672, 0.053], ["Si", 0.3331, 0.4996, 0.0533], ["Si", 0.5003, 0.8327, 0.0526], ["Si", 0.5001, 0.3343, 0.0531], ["Si", 0.6667, 0.6663, 0.0529], ["Si", 0.8343, 0.0007, 0.0533], ["Si", 0.6663, 0.1661, 0.0527], ["Si", 0.8331, 0.4996, 0.0531], ["Si", 0.9998, 0.8336, 0.0529], ["Si", 0.9996, 0.3331, 0.0531], ["C", 0.1667, 0.5, 0.0664], ["C", 0.3333, 0.8333, 0.0664], ["C", 0.1667, 1.0, 0.0664], ["C", 0.3333, 0.3333, 0.0664], ["C", 0.5, 0.6667, 0.0664], ["C", 0.5, 0.1667, 0.0664], ["C", 0.6667, 0.5, 0.0664], ["C", 0.8333, 0.8333, 0.0664], ["C", 0.6667, 1.0, 0.0664], ["C", 0.8333, 0.3333, 0.0664], ["C", 0.0, 0.6667, 0.0664], ["C", 0.0, 0.1667, 0.0664], ["Si", 0.1667, 0.5, 0.1065], ["Si", 0.3333, 0.8333, 0.1065], ["Si", 0.1667, 1.0, 0.1065], ["Si", 0.3333, 0.3333, 0.1065], ["Si", 0.5, 0.6667, 0.1065], ["Si", 0.5, 0.1667, 0.1065], ["Si", 0.6667, 0.5, 0.1065], ["Si", 0.8333, 0.8333, 0.1065], ["Si", 0.6667, 1.0, 0.1065], ["Si", 0.8333, 0.3333, 0.1065], ["Si", 0.0, 0.6667, 0.1065], ["Si", 0.0, 0.1667, 0.1065], ["C", 0.1667, 0.6667, 0.1198], ["C", 0.3333, 0.0, 0.1198], ["C", 0.1667, 0.1667, 0.1198], ["C", 0.3333, 0.5, 0.1198], ["C", 0.5, 0.8333, 0.1198], ["C", 0.5, 0.3333, 0.1198], ["C", 0.6667, 0.6667, 0.1198], ["C", 0.8333, 0.0, 0.1198], ["C", 0.6667, 0.1667, 0.1198], ["C", 0.8333, 0.5, 0.1198], ["C", 0.0, 0.8333, 0.1198], ["C", 0.0, 0.3333, 0.1198], ["Si", 0.1667, 0.6667, 0.1597], ["Si", 0.3333, 0.0, 0.1597], ["Si", 0.1667, 0.1667, 0.1597], ["Si", 0.3333, 0.5, 0.1597], ["Si", 0.5, 0.8333, 0.1597], ["Si", 0.5, 0.3333, 0.1597], ["Si", 0.6667, 0.6667, 0.1597], ["Si", 0.8333, 0.0, 0.1597], ["Si", 0.6667, 0.1667, 0.1597], ["Si", 0.8333, 0.5, 0.1597], ["Si", 0.0, 0.8333, 0.1597], ["Si", 0.0, 0.3333, 0.1597], ["C", 1.0, 0.5, 0.1729], ["C", 0.1667, 0.8333, 0.1729], ["C", 0.0, 0.0, 0.1729], ["C", 0.1667, 0.3333, 0.1729], ["C", 0.3333, 0.6667, 0.1729], ["C", 0.3333, 0.1667, 0.1729], ["C", 0.5, 0.5, 0.1729], ["C", 0.6667, 0.8333, 0.1729], ["C", 0.5, 1.0, 0.1729], ["C", 0.6667, 0.3333, 0.1729], ["C", 0.8333, 0.6667, 0.1729], ["C", 0.8333, 0.1667, 0.1729], ["Si", 1.0, 0.5, 0.2129], ["Si", 0.1667, 0.8333, 0.2129], ["Si", 0.0, 0.0, 0.2129], ["Si", 0.1667, 0.3333, 0.2129], ["Si", 0.3333, 0.6667, 0.2129], ["Si", 0.3333, 0.1667, 0.2129], ["Si", 0.5, 0.5, 0.2129], ["Si", 0.6667, 0.8333, 0.2129], ["Si", 0.5, 1.0, 0.2129], ["Si", 0.6667, 0.3333, 0.2129], ["Si", 0.8333, 0.6667, 0.2129], ["Si", 0.8333, 0.1667, 0.2129], ["C", 0.1667, 0.6667, 0.2262], ["C", 0.3333, 0.0, 0.2262], ["C", 0.1667, 0.1667, 0.2262], ["C", 0.3333, 0.5, 0.2262], ["C", 0.5, 0.8333, 0.2262], ["C", 0.5, 0.3333, 0.2262], ["C", 0.6667, 0.6667, 0.2262], ["C", 0.8333, 0.0, 0.2262], ["C", 0.6667, 0.1667, 0.2262], ["C", 0.8333, 0.5, 0.2262], ["C", 0.0, 0.8333, 0.2262], ["C", 0.0, 0.3333, 0.2262], ["H", 0.1667, 0.6667, 0.2489], ["H", 0.3333, 0.0, 0.2489], ["H", 0.1667, 0.1667, 0.2489], ["H", 0.3333, 0.5, 0.2489], ["H", 0.5, 0.8333, 0.2489], ["H", 0.5, 0.3333, 0.2489], ["H", 0.6667, 0.6667, 0.2489], ["H", 0.8333, 0.0, 0.2489], ["H", 0.6667, 0.1667, 0.2489], ["H", 0.8333, 0.5, 0.2489], ["H", 0.0, 0.8333, 0.2489], ["H", 0.0, 0.3333, 0.2489], ["Zr", 0.0984, 0.4753, 0.7042], ["Y", 0.8246, 0.9248, 0.7658], ["O", 0.3158, 0.113, 0.8485], ["O", 0.6594, 0.3304, 0.9656], ["O", 0.6413, 0.5595, 0.7313], ["O", 0.6738, 0.8292, 0.6141], ["Y", 0.1194, 0.0789, 0.7041], ["O", 0.667, 0.8939, 0.9067], ["O", 0.5508, 0.1608, 0.9122], ["N", 0.0328, 0.5535, 0.9074], ["Y", 0.4444, 0.7695, 0.7467], ["O", 0.1584, 0.837, 0.614], ["N", 0.9811, 0.4716, 0.6158], ["Y", 0.1706, 0.2905, 0.7584], ["O", 0.1947, 0.3855, 0.9078], ["Zr", 0.8529, 0.9987, 0.9391], ["O", 0.8455, 0.6746, 0.6145], ["O", 0.5893, 0.3367, 0.7883], ["O", 0.5213, 0.0331, 0.8041], ["Y", 0.4379, 0.4742, 0.7054], ["Y", 0.6657, 0.5565, 0.6443], ["O", 0.2166, 0.3768, 0.6811], ["Y", 0.6195, 0.0501, 0.8812], ["Y", 0.1711, 0.5053, 0.8132], ["Y", 0.7999, 0.4928, 0.7145], ["N", 0.4924, 0.9865, 0.9616], ["O", 0.1309, 0.6266, 0.6692], ["Y", 0.3384, 0.4794, 0.641], ["O", 0.887, 0.3696, 0.6862], ["O", 0.174, 0.8505, 0.9647], ["O", 0.328, 0.6729, 0.7075], ["O", 0.933, 0.8818, 0.9076], ["N", 0.9196, 0.0003, 0.6775], ["Y", 0.0001, 0.1568, 0.6402], ["N", 0.2832, 0.3797, 0.8012], ["O", 0.2985, 0.1527, 0.9095], ["O", 0.3447, 0.6745, 0.9095], ["O", 0.305, 0.6491, 0.966], ["Y", 0.4619, 0.156, 0.7566], ["O", 0.3634, 0.5197, 0.7478], ["O", 0.5768, 0.6972, 0.8557], ["N", 0.9735, 0.8917, 0.736], ["O", 0.3355, 0.1676, 0.966], ["Y", 0.7864, 0.3005, 0.9367], ["Y", 0.0038, 0.8578, 0.6457], ["O", 0.95, 0.351, 0.8281], ["Y", 0.4827, 0.2644, 0.8787], ["O", 0.7193, 0.9998, 0.8452], ["Y", 0.157, 0.148, 0.8178], ["Y", 0.7106, 0.2488, 0.815], ["O", 0.6064, 0.7444, 0.7866], ["O", 0.3294, 0.9111, 0.7413], ["O", 0.6298, 0.0923, 0.668], ["Zr", 0.4017, 0.5715, 0.8802], ["Y", 0.4251, 0.1379, 0.6496], ["O", 0.4874, 0.5084, 0.9647], ["Y", 0.5156, 0.5037, 0.7779], ["Y", 0.1414, 0.9926, 0.8816], ["N", 0.2173, 0.9844, 0.6751], ["Y", 0.106, 0.8174, 0.7601], ["N", 0.0396, 0.6071, 0.729], ["Y", 0.015, 0.3074, 0.8725], ["Y", 0.2201, 0.8044, 0.7001], ["O", 0.8276, 0.1574, 0.6146], ["Y", 0.9959, 0.7318, 0.9345], ["Zr", 0.1992, 0.708, 0.8795], ["O", 0.3346, 0.1739, 0.6141], ["O", 0.0267, 0.0947, 0.8593], ["Zr", 0.1508, 0.654, 0.6283], ["O", 0.009, 0.0118, 0.9645], ["O", 0.8346, 0.6544, 0.678], ["O", 0.4923, 0.0007, 0.6161], ["O", 0.3211, 0.2378, 0.7355], ["N", 0.2267, 0.5419, 0.8577], ["N", 0.2087, 0.9911, 0.7935], ["Y", 0.5287, 0.8263, 0.8231], ["O", 0.8493, 0.1801, 0.9044], ["O", 0.9968, 0.118, 0.7848], ["Zr", 0.1576, 0.5102, 0.9362], ["O", 0.4765, 0.4475, 0.8963], ["O", 0.5534, 0.6574, 0.6698], ["O", 0.2966, 0.7439, 0.8026], ["O", 0.6516, 0.2461, 0.8569], ["Zr", 0.3087, 0.9392, 0.8225], ["Y", 0.559, 0.8727, 0.6432], ["N", 0.676, 0.9183, 0.7316], ["O", 0.8394, 0.1643, 0.9641], ["O", 0.4131, 0.8737, 0.8604], ["O", 0.5018, 0.5011, 0.6122], ["O", 0.9908, 0.4867, 0.9643], ["N", 0.3456, 0.671, 0.6184], ["O", 0.655, 0.342, 0.6161], ["O", 0.1291, 0.8101, 0.8527], ["O", 0.6594, 0.249, 0.7307], ["O", 0.1695, 0.3338, 0.6135], ["Y", 0.7694, 0.8014, 0.7021], ["O", 0.5023, 0.3646, 0.6698], ["Y", 0.797, 0.3043, 0.6418], ["Y", 0.3382, 0.3379, 0.9374], ["Y", 0.761, 0.1404, 0.7089], ["N", 0.7068, 0.855, 0.9641], ["O", 0.1678, 0.3481, 0.9644], ["O", 0.0152, 0.2835, 0.7269], ["Zr", 0.357, 0.0284, 0.9395], ["Y", 0.5058, 0.7992, 0.9441], ["Y", 0.7888, 0.8793, 0.8714], ["N", 0.0046, 0.0034, 0.6152], ["O", 0.222, 0.87, 0.9095], ["O", 0.8405, 0.661, 0.9653]]}, "definitions": "The barrier for holes is the channel's valence edge less the insulator's, and that for electrons is the insulator's conduction edge less the channel's. By our own rule, the glass's valence edge passes over one filled level for every 20 anions, which in oxides usually puts it 0.2 to 0.7 eV under the highest, and with nitrogen can put it further. Its conduction edge passes over up to as many empty levels that are spread over fewer than ten atoms.", "run_times": ["r²SCAN and HSE06 on the channel's crystal (8 atoms): 8 s on 16 vCPUs (Intel Xeon).", "melt, quench and vibrations of the glass with PET-MAD, 6 runs (98 atoms): 1,208 to 3,097 s each on 4 vCPUs (AMD EPYC).", "r²SCAN relaxation of the glass in the DFT code, 6 runs (98 atoms): 235 to 694 s each on 16 vCPUs (Intel Xeon).", "levels of the glass in the DFT code, once with HSE06 and twice with dielectric-dependent PBE0, 6 runs (98 atoms): 285 to 454 s each on 16 vCPUs (AMD EPYC, Intel Xeon).", "melt and quench of the insulator on the channel with PET-MAD, 10 runs (277 atoms): 900 to 1,096 s each on 16 vCPUs (AMD EPYC, Intel Xeon).", "r²SCAN relaxation of the stack in the DFT code, 10 runs (373 atoms): 287 to 965 s each on 16 vCPUs (Intel Xeon)."]}